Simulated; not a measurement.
{"step": "CH3C(O)O* + O* → CH2C(O)O* + OH*", "face": "Ni(111)", "about": "Part of a network of reactions for the thermal atomic layer deposition of Ni on itself. The slab was cut from the crystal at rev-vdW-DF2's lattice (a = 3.497 Å), and is 6.1 Å thick, with its lowest 50% of atoms held. It's a magnet in rev-vdW-DF2, with up to 0.7 μB on an atom, and the learned potentials that proposed its structures take no spin. In rev-vdW-DF2's tests of this slab with Cl, CO and an adatom, a finer k-mesh than the energies' moved an energy of adsorption by up to 0.01 eV (0.8%), a wider cell (where the site was the same) by 0.007 eV (0.4%), and more held layers by 0.01 eV (0.6%), where the percentages are of those energies' mean size. r²SCAN+rVV10 makes the clean slab a stronger magnet than rev-vdW-DF2 does (0.81 μB an atom against 0.65), and can stand apart on it: counted from CH₄ and H₂, it puts a C atom 0.48 eV higher, against at most 0.13 on the pure metals without spin.", "method": "Plane-wave PAW DFT in our DFT code. rev-vdW-DF2 made the structures and vibrations, from starts that learned potentials proposed, and r²SCAN+rVV10, optB88-vdW and RPBE are single points on those structures. optB88-vdW is close kin to rev-vdW-DF2, so their agreement shows little, and RPBE has no dispersion, so it binds large fragments too weakly. A star marks what is adsorbed. Each fragment is alone in its cell on a clean face, where a film that grows is crowded and rough. Energies are electronic, with no zero-point energy unless they say so. The slab is Ni64, with its lowest 32 atoms held, in a cell of 0.85 nm² by 22.5 Å, with a dipole correction. Its k-mesh is 2×2 shifted for structures and 3×3 shifted for energies, which are extrapolated from a Gaussian smearing of 0.2 eV. Each energy had a search for lower electronic states. rev-vdW-DF2's also tested for a magnet, and the other methods have spin only where it found one. Wavenumbers are with the slab held still, so by the reduced mass the stretch of a bond to one of its atoms is too low, by up to about half where that atom is much the lighter. Reactants and products are each at their lowest found, and apart, from runs that aren't among those timed here. Atoms count as bonded within 1.22 times the sum of their covalent radii plus 0.1 Å, and hollows of different stacking aren't told apart.", "search": "The learned potential PET-MAD began 18 scans and 40 guesses with the bonds half made, and refined the lowest, which it also tried at 24 other places. Another learned potential climbed from 32 copies of the lowest tops. DFT tried 4 of the lowest paths, and a lower one may exist. Moves between sites and conformers are taken to be faster than the step. One calculator jumped between all these structures, which is the likely cause of any warning on its trajectory's energy.", "known_errors": ["Against 15 barriers of small molecules on Ru, Rh, Ir and NiAl, derived from measurements (three are those of functionals that match molecular beams, one of them RPBE), the mean absolute error was 0.41 eV (46% of the mean size) in rev-vdW-DF2, 0.50 (55%) in r²SCAN+rVV10, 0.35 (39%) in optB88-vdW and 0.16 (18%) in RPBE. On average rev-vdW-DF2 put the 7 from the gas 0.56 eV (77%) too low, the 5 splittings on the surface 0.29 eV (31%) too low and the 3 recombinations 0.28 eV (22%) too high. In rev-vdW-DF2, 29 differences between them of over 0.2 eV (0.87 on average) were 58% off, and 86% had the right sign. So rev-vdW-DF2 missed our pass mark (0.2 eV and 25%, with differences under 50% off and 85% right in sign). RPBE met it. Trends between faces are barely tested. No measured case had a halogen, a precursor or a large ligand, or was on Mo or a silicide.", "A random 162 steps were searched again on PET-MAD alone, about three times as hard and from another seed. In rev-vdW-DF2 its top was over 0.1 eV lower (about 14% of a typical barrier) in 24, and that much higher in 11. Only 10 of the lower ones were converged saddles that lead to the products, and those were at most 0.5 eV lower.", "As a test of the program alone, VASP made r²SCAN+rVV10 single points on the same structures for 1099 steps of smaller fragments without spin. Its barriers differed from our DFT code's by a mean 0.004 eV (0.6% of their mean size), and by at most 0.03."], "outcome": "The top is a saddle that was converged on DFT's forces, with a negative curvature along its mode. DFT relaxations from its two sides gave the structures before and after it. Those could stop at 0.05 eV/Å, so either may be a shelf and no true minimum.", "top_above_the_reactants_eV": {"rev-vdW-DF2": 1.48, "r²SCAN+rVV10": 1.24, "optB88-vdW": 1.49, "RPBE": 1.77, "range": "0.53 eV, 35% of their mean size (0.25 eV without RPBE)"}, "reaction_energy_eV": {"rev-vdW-DF2": 0.79, "r²SCAN+rVV10": 0.49, "optB88-vdW": 0.88, "RPBE": 1.33, "range": "0.84 eV, 96% of their mean size (0.39 eV without RPBE)", "signs": "agree"}, "rates": {"about": "By transition-state theory, at kT/h over the highest in free energy of the top and the two sides, with no tunnelling, diffusion or count of equivalent paths. Where two fragments meet, a constant is per site, and is to be multiplied by both coverages. The adsorbate's atoms vibrate harmonically on a rigid slab, with imaginary modes and those under 50 cm⁻¹ raised to that, which understates the entropy of what is loosely bound.", "°C": [200, 300, 400], "forward": {"rev-vdW-DF2_zero_point_change_to_the_top_eV": -0.08, "rev-vdW-DF2_prefactor_over_the_top_at_300_°C_per_s": "5.2e+11", "log10_rate_constant_per_s": {"rev-vdW-DF2": [-3.2, -0.6, 1.3], "r²SCAN+rVV10": [-0.6, 1.6, 3.1], "optB88-vdW": [-3.4, -0.7, 1.2], "RPBE": [-6.3, -3.1, -0.9], "range": [5.7, 4.7, 4.0], "range_without_RPBE": [2.8, 2.3, 1.9]}}, "backward": {"rev-vdW-DF2_zero_point_change_to_the_top_eV": -0.02, "rev-vdW-DF2_prefactor_over_the_top_at_300_°C_per_s": "8.8e+12", "log10_rate_constant_per_s": {"rev-vdW-DF2": [5.7, 7.0, 7.9], "r²SCAN+rVV10": [5.1, 6.5, 7.5], "optB88-vdW": [6.6, 7.7, 8.5], "RPBE": [8.4, 9.2, 9.8], "range": [3.3, 2.7, 2.3], "range_without_RPBE": [1.5, 1.2, 1.0]}}}, "in_rev-vdW-DF2": {"apart": {"CH3C(O)O*": "O to 1 Ni (×2)", "O*": "O to 3 Ni", "CH2C(O)O*": "C to 1 Ni (×2); O to 2 Ni; O to 1 Ni", "OH*": "O to 3 Ni"}, "along_the_path": {"before": {"eV_against_the_top_on_the_structures_mesh": -1.37, "parting_C1–H4_Å": 1.1, "forming_H4–O8_Å": 4.14, "bonded": "O to 2 Ni; O to 1 Ni; O to 3 Ni"}, "top": {"eV_against_the_top_on_the_structures_mesh": 0.0, "parting_C1–H4_Å": 2.76, "forming_H4–O8_Å": 0.98, "bonded": "O to 2 Ni; O to 1 Ni; O to 3 Ni"}, "after": {"eV_against_the_top_on_the_structures_mesh": -0.01, "parting_C1–H4_Å": 3.56, "forming_H4–O8_Å": 0.97, "bonded": "O to 2 Ni; O to 1 Ni; O to 3 Ni"}}, "at_the_top": {"bonds_to_the_slab_Å": {"O6–Ni(s)": [1.96, 1.99], "O7–Ni(s)": [1.89], "O8–Ni(s)": [1.94, 1.94, 2.0]}, "own_bonds_Å": {"C1–H2": 1.09, "C1–H3": 1.09, "C1–C5": 1.37, "C5–O6": 1.37, "C5–O7": 1.31, "H4–O8": 0.98}, "bader_charge_e": -1.48, "bader_charges_e": {"C1": -0.06, "H2": 0.05, "H3": 0.04, "H4": 0.58, "C5": 1.15, "O6": -1.06, "O7": -1.08, "O8": -1.11}, "work_function_eV": {"clean": 5.33, "with_it": 5.06}, "d_band_centre_of_the_bonded_atoms_when_clean_eV": -1.46, "moment_of_the_cell_μB": {"clean": 41.45, "with_it": 42.35}, "largest_move_of_a_slab_atom_Å": 0.12, "wavenumbers_cm-1": "26i 89 98 200 205 260 303 316 410 518 527 563 603 633 650 738 861 976 1184 1332 1470 3087 3189 3486", "structure_Å": "C1 0.00 0.00 3.60; H2 -0.15 -1.02 3.93; H3 -0.24 0.83 4.26; H4 -2.34 0.63 2.27; C5 0.61 0.25 2.40; O6 0.94 -0.82 1.59; O7 0.88 1.44 1.95; O8 -2.61 0.72 1.33; Ni(s) -0.20 -0.73 0.00; Ni(s) 2.25 -0.67 0.11; Ni(s) 1.04 1.55 0.07; Ni(s) -2.69 -0.74 0.05; Ni(s) -3.97 1.49 0.09; Ni(s) -1.43 1.51 0.01"}}, "run_times": ["a search for a fragment's poses with the learned potential PET-MAD (71 atoms): 480 s on 16 vCPUs (Intel Xeon).", "a search for a step's saddles with the learned potential PET-MAD (72 atoms): 1,838 s on 16 vCPUs (AMD EPYC).", "rev-vdW-DF2 search for a saddle and its ends in our DFT code, with the learned potential PET-MAD choosing the steps (72 atoms): 5,332 s on 16 vCPUs (Intel Xeon).", "rev-vdW-DF2 relaxation of a slab in our DFT code (64 atoms): 78 s on 16 vCPUs (AMD EPYC).", "rev-vdW-DF2 single point on a slab in our DFT code, with a search for lower electronic states, 3 runs (64 to 72 atoms): 145 to 269 s each on 16 vCPUs (AMD EPYC, Intel Xeon).", "r²SCAN+rVV10 single point on a slab in our DFT code, with a search for lower electronic states, 2 runs (64 to 72 atoms): 527 to 550 s each on 16 vCPUs (AMD EPYC, Intel Xeon).", "optB88-vdW single point on a slab in our DFT code, with a search for lower electronic states, 2 runs (64 to 72 atoms): 158 to 187 s each on 16 vCPUs (AMD EPYC).", "RPBE single point on a slab in our DFT code, with a search for lower electronic states, 2 runs (64 to 72 atoms): 316 to 645 s each on 16 vCPUs (Intel Xeon).", "searches for saddles and their ends with a learned potential, and not DFT (72 atoms): 25 s on one shared H100.", "rev-vdW-DF2 force constants of an adsorbate by finite differences in our DFT code, 2 runs (72 atoms): 763 to 898 s each on 16 vCPUs (Intel Xeon)."]}